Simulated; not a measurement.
{"formula": "Ag2HgO4", "space_group": "I4_1/a", "property": "refractive index and optical absorption", "method": {"name": "r²SCAN by independent particles, moved to HSE06's gap, without excitons, local fields, phonons or spin–orbit coupling", "program": "dft", "known_error": "In our tests on 54 crystals with direct gaps over 1.2 eV, it missed the refractive index measured below the gap by 3% on average, while Abbe numbers were about a quarter too high, and absorption near the edge was often only half the measured."}, "notes": ["If p, d or f levels of Hg form a band edge, spin–orbit coupling mixes them, which can brighten a weak or forbidden transition, though not one that parity forbids.", "The onsets share the error of HSE06's gap. In our one test on a compound with trivalent Cu, Ag or Au, the mixed-valent AgO, HSE06's gap was a few tenths of an eV narrower than the measured one, though it often overstates other metals' gaps between d levels.", "The remaining notes are on the crystal's structure and ground state.", "In our tests on oxides and fluorides of Cu or Ag that is beyond divalent, the gap in r²SCAN was typically 45 to 65% narrower than HSE06's, which may itself be too wide."], "structure": {"origin_choice": 2, "cell": {"a": 5.954, "c": 10.127}, "sites": [["Ag", "8c", 0, 0, 0], ["Hg", "4b", 0, 0.25, 0.625], ["O", "16f", 0.1525, 0.0439, 0.826]], "relaxed_in": "r²SCAN", "starting_structure": "a guess, made by putting other elements into a structure that a learned potential had relaxed, and scaling its cell"}, "values": {"refractive_index_at_long_wavelengths": 2.92, "electronic_permittivity": 8.54, "refractive_index_at_589_nm": 3.37, "refractive_index_at_589_nm_by_polarisation": {"across c": 3.19, "along c": 3.71}, "birefringence_at_long_wavelengths": 0.371, "birefringence_at_589_nm": 0.526, "abbe_number": null, "onset_of_direct_absorption_at_1_per_μm_eV": 1.9, "onset_above_band_gap_eV": 0.0, "onset_of_direct_absorption_at_10_per_μm_eV": 2.67, "direct_absorption_at_589_nm_per_μm": 7.7, "efficiency_of_an_ideal_solar_cell_0.5_μm_thick_by_direct_absorption_percent": 24.9}, "ground_state": {"method": "r²SCAN", "program": "dft", "energy_above_hull_meV_per_atom": 40, "magnetic_order": "none"}, "notes_on_the_results": {"notes": ["Every transition is moved up by 0.93 eV, which makes the least direct gap 1.90 eV, as in HSE06. That is also its band gap.", "The transition across r²SCAN's least direct gap, at Γ, is forbidden or nearly so: its Kane energy 2|p|²/m is under 0.01 eV. The first transition at that point whose mean Kane energy is 1 eV or more lies 1.42 eV higher.", "The polarisations' onsets lie close together: their spread, from where one reaches 1 per μm to where all do, is 0.03 eV.", "Up to 9 eV, the mean ε₂, smoothed by 0.1 eV, has peaks of 20 at 3.8 eV and 3.6 at 8.6 eV.", "Light of 589 nm lies above the direct gap, so the index there is the real part of a complex one, which we haven't tested and which can change fast with the wavelength. The mean index doesn't rise from 656 nm to 486, where it is 3.52 and 3.50, so it has no Abbe number.", "Sunlight (AM1.5G) offers 17.0 mA/cm² above the band gap of 1.90 eV, of which a film 500 nm thick on a mirror, with no reflection at its front, absorbs 16.9. With only the radiative loss of a perfect absorber with that gap, a film's efficiency would be 24.9%.", "In hindsight, the test on AgO probably shows no error of HSE06's."]}, "run_times": {"this_property": ["HSE06 single point with band energies (14 atoms, 5×5×5 k-mesh, bands at 7 k-points): 67 s on 16 vCPUs (Intel Xeon).", "r²SCAN single point with independent-particle optics (14 atoms, 6×6×6 k-mesh, 123 bands, k·p interpolation between the k-points): 66 s on 4 vCPUs (Intel Xeon).", "r²SCAN single point with independent-particle optics (14 atoms, 6×6×6 k-mesh, 1 k-point for the optics, 19 empty bands): 22 s on 4 vCPUs (Intel Xeon).", "Together these used 24 vCPU-minutes."]}}